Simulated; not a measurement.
{"material": "amorphous SiO₂/largely crystalline HfO₂ with an oxide layer of 50% Ga and 50% Ta", "family": "dipole layers between amorphous silica and largely crystalline hafnia", "design": {"dopant": "Ta", "codopant": "Ga", "share": 50}, "added_cations_1e14_per_cm2": {"Ga": 3.63, "Ta": 3.63}, "method": "Learned potentials made this structure. NEP89 quenched the two films, and PET-MAD relaxed them, and then, with every mass set to 25 u, melted the middle of the stack at 5000 K, held it at 3200 K for 4.5 ps, cooled it to 1400 K in 9 ps and then to 100 K, and relaxed it. r²SCAN at 500 eV (PAW, Γ point, dipole correction) then relaxed it for up to 12 steps, towards 0.12 eV/Å. Atoms tagged 0 stayed where the potentials put them, and those tagged 2 moved as one body. The undoped stacks' and crystalline oxides' values were calculated beforehand in the DFT code, with the same PAW files. A threshold shift is the vacuum step of a blank, which is the same stack with a layer of HfO₂, less this stack's.", "check_against_measurements": "This method missed its check: for six elements, differences between mean shifts were 0.32 V off, where 0.25 was allowed and predicting no change gives 0.44. That supports a large change's direction, and not its size. The other quantities are unchecked. No measured shift was compared for Ga.", "limits": "There is no silicon channel, gate metal or fixed charge, and the layer was put at the interface by hand. The potentials have no explicit long-range electrostatics. PET-MAD's energies favour large dipoles more than r²SCAN's do, so it probably exaggerates differences between layers. The slab's free faces can set its gap. The melt's height is fixed by an assumed volume for each oxide, which the added thickness mostly repeats.", "note": "This is one small glass. Its step scatters from glass to glass by 0.6 to 1.2 V, depending on the layer, so only the mean of many is a prediction. A state's shares are as the DFT code divides it among the atoms, and another division would give other shares.", "zero_of_the_shifts": "The blank only adds HfO₂ to HfO₂, which should shift nothing, yet its vacuum step lies 0.26 ± 0.05 V from that of the stack with no layer, for an unknown cause. So the zero of these shifts is unsure by about that much, and those from the blank were mostly more negative than the measured ones.", "threshold_shift_of_all_cells_V": {"mean": 0.022, "standard_error": 0.058, "cells": 127, "mean_from_the_stack_with_no_layer": 0.29}, "r2SCAN": {"vacuum_step_hafnia_less_silica_eV": -0.179, "slab_gap_eV": 3.833, "highest_filled_state_shares": {"O": 0.96, "Si": 0.0, "Hf": 0.03, "Ga": 0.0, "Ta": 0.01}, "lowest_empty_state_shares": {"O": 0.37, "Si": 0.0, "Hf": 0.53, "Ga": 0.0, "Ta": 0.11}, "threshold_shift_V": -1.643, "largest_force_left_eV_per_angstrom": 0.082, "dopants": {"Ga": {"effective_coordination_number": 3.97, "oxygen_bond_angstrom": 1.864, "share_of_its_oxygens_on_Si": 0.4, "share_of_its_oxygens_on_Hf": 0.6}, "Ta": {"effective_coordination_number": 4.89, "oxygen_bond_angstrom": 1.933, "share_of_its_oxygens_on_Si": 0.17, "share_of_its_oxygens_on_Hf": 0.61}}, "Si_O_Si_bridges": 43, "oxygens_on_one_Si": 10, "O_O_bonds": 0}, "structure_from_the_learned_potentials": {"cell_angstrom": [10.5, 10.5, 29.0], "elements": "O O Si O O O O O O Si Si Si Si O O Si O Si O O O Si Si O O Si O O Si O O O O Si O Si Si O O Si O O O O O O O O Si O O O Si O O O O Si Si Si Si O Si Si O O O O O Si O O Hf O O Hf O Hf Hf O O O Hf Hf O O Hf O Hf O Hf O O O Hf O Hf O O O O O Hf O O O O O O O O O O O O O O O O Hf O O Hf Hf O O O Hf O O Hf Hf O O O Hf O O Hf Hf O Hf Hf Hf O Ga Ga O O O O Ta O O O Ta Ga O O O Ta O O Ta O O O Ga", "tags": "110010010100100011101110111010101001111001101001011001010110000100111010212121212121211122222212111112212222111211112111111211222211222212212122111111111111111111111111", "positions_angstrom": [[0.614, 3.703, 12.777], [4.343, 8.536, 9.778], [0.344, 5.976, 6.109], [9.718, 9.804, 5.298], [4.267, 2.736, 10.248], [4.152, 6.838, 7.796], [7.251, 0.693, 5.182], [9.629, 4.848, 10.91], [0.529, 8.757, 7.416], [7.072, 10.071, 11.21], [0.458, 9.596, 8.788], [3.5, 6.407, 6.369], [4.477, 7.92, 16.656], [6.832, 5.11, 6.659], [0.654, 3.058, 7.841], [5.507, 4.121, 6.527], [6.894, 10.301, 9.636], [9.544, 8.484, 11.185], [7.818, 5.528, 9.024], [6.113, 8.684, 7.802], [1.613, 2.405, 10.177], [5.438, 3.642, 9.657], [8.562, 5.95, 10.376], [4.323, 5.068, 5.912], [10.354, 8.049, 12.503], [3.032, 9.296, 10.379], [4.412, 9.344, 14.004], [5.189, 3.599, 8.035], [0.431, 2.095, 9.138], [5.562, 2.706, 5.655], [10.287, 0.75, 16.51], [8.28, 10.356, 7.385], [7.796, 0.959, 11.619], [6.818, 10.139, 8.068], [4.544, 0.043, 5.266], [3.03, 1.872, 10.763], [5.866, 5.821, 11.794], [5.656, 9.724, 11.879], [9.93, 9.635, 10.074], [5.759, 1.071, 5.819], [3.595, 9.379, 7.416], [5.084, 7.119, 12.422], [6.908, 3.01, 10.105], [9.48, 6.137, 7.039], [0.71, 6.37, 15.279], [8.721, 3.647, 7.389], [3.735, 7.748, 5.407], [1.724, 8.899, 9.572], [0.486, 8.895, 5.782], [9.493, 2.229, 9.945], [9.425, 7.255, 10.126], [1.92, 6.02, 6.587], [4.563, 8.34, 8.22], [7.399, 6.193, 11.466], [1.916, 9.595, 5.337], [5.288, 5.083, 10.457], [0.292, 7.362, 5.213], [4.588, 8.684, 12.56], [8.167, 2.322, 10.863], [8.717, 0.44, 5.914], [3.476, 9.358, 5.788], [0.119, 4.393, 5.63], [10.071, 3.192, 6.624], [9.689, 4.371, 12.461], [9.642, 1.796, 5.912], [0.574, 0.648, 8.412], [3.101, 8.796, 11.906], [3.258, 0.375, 10.251], [5.883, 4.818, 13.087], [8.234, 5.179, 7.526], [8.049, 8.892, 11.666], [5.866, 0.78, 7.415], [6.628, 5.921, 22.292], [5.275, 9.703, 18.568], [4.879, 7.034, 22.0], [6.538, 0.828, 17.816], [6.627, 4.548, 23.764], [4.919, 0.707, 14.475], [1.381, 3.257, 23.392], [5.757, 1.839, 13.167], [3.13, 4.548, 23.762], [7.066, 8.388, 20.05], [8.379, 8.507, 23.387], [2.936, 3.09, 17.22], [1.382, 9.762, 21.805], [4.945, 7.125, 17.993], [4.896, 2.435, 19.844], [6.557, 0.904, 20.098], [3.128, 5.921, 22.289], [3.128, 9.798, 23.764], [10.129, 0.674, 22.288], [10.129, 4.55, 23.764], [3.129, 2.107, 23.818], [6.629, 7.357, 23.816], [1.29, 7.997, 19.712], [1.38, 4.512, 21.808], [3.318, 10.35, 18.57], [10.285, 5.852, 20.097], [4.434, 4.034, 16.412], [0.865, 1.231, 13.95], [2.706, 6.133, 20.163], [8.377, 4.512, 21.809], [8.379, 3.257, 23.391], [8.702, 7.863, 15.147], [10.129, 2.109, 23.816], [3.128, 7.357, 23.814], [4.879, 1.786, 22.001], [10.129, 7.36, 23.815], [8.599, 0.963, 18.294], [0.613, 2.754, 19.043], [9.668, 8.357, 19.714], [8.377, 9.762, 21.804], [6.196, 0.707, 15.912], [1.286, 7.347, 17.915], [8.062, 6.353, 17.805], [1.224, 9.939, 18.798], [8.378, 7.036, 22.0], [3.305, 9.035, 16.836], [6.522, 6.035, 20.204], [5.139, 7.912, 19.796], [3.226, 8.687, 19.816], [1.677, 4.727, 17.608], [8.349, 9.922, 19.704], [6.629, 0.671, 22.291], [1.212, 9.114, 15.224], [3.332, 3.575, 19.218], [10.128, 9.8, 23.757], [1.38, 8.507, 23.388], [4.879, 9.759, 21.806], [1.38, 1.789, 22.001], [8.355, 6.738, 19.742], [1.497, 4.637, 19.628], [4.88, 4.51, 21.806], [6.63, 2.107, 23.817], [6.63, 9.798, 23.762], [4.88, 8.505, 23.39], [6.484, 5.986, 15.906], [8.379, 1.788, 22.0], [3.129, 0.671, 22.292], [4.784, 5.219, 14.959], [1.379, 7.037, 21.999], [7.354, 4.333, 16.923], [10.128, 5.922, 22.292], [4.88, 3.256, 23.39], [2.056, 1.186, 17.363], [0.402, 4.771, 16.238], [1.791, 7.647, 16.198], [2.965, 1.94, 12.366], [9.277, 5.437, 13.55], [3.173, 1.528, 15.09], [9.266, 4.2, 16.682], [2.043, 2.908, 13.751], [10.004, 0.536, 20.227], [1.438, 3.309, 15.601], [6.834, 3.512, 15.229], [7.478, 7.727, 16.499], [6.832, 3.221, 13.48], [3.658, 6.836, 15.674], [7.775, 9.19, 17.662], [6.572, 2.986, 18.27], [0.117, 1.075, 18.46], [8.414, 3.222, 12.33], [3.43, 1.044, 20.206], [1.325, 0.438, 15.533], [3.293, 4.309, 13.881], [4.51, 1.583, 18.002], [5.816, 8.455, 15.919], [9.966, 7.101, 14.035]]}, "structure_after_r2SCAN": {"cell_angstrom": [10.5, 10.5, 29.0], "elements": "O O Si O O O O O O Si Si Si Si O O Si O Si O O O Si Si O O Si O O Si O O O O Si O Si Si O O Si O O O O O O O O Si O O O Si O O O O Si Si Si Si O Si Si O O O O O Si O O Hf O O Hf O Hf Hf O O O Hf Hf O O Hf O Hf O Hf O O O Hf O Hf O O O O O Hf O O O O O O O O O O O O O O O O Hf O O Hf Hf O O O Hf O O Hf Hf O O O Hf O O Hf Hf O Hf Hf Hf O Ga Ga O O O O Ta O O O Ta Ga O O O Ta O O Ta O O O Ga", "tags": "110010010100100011101110111010101001111001101001011001010110000100111010212121212121211122222212111112212222111211112111111211222211222212212122111111111111111111111111", "positions_angstrom": [[0.602, 3.749, 12.772], [4.339, 8.544, 9.773], [0.344, 5.976, 6.109], [9.718, 9.804, 5.298], [4.273, 2.74, 10.251], [4.152, 6.838, 7.796], [7.251, 0.693, 5.182], [9.627, 4.916, 10.908], [0.529, 8.757, 7.416], [7.063, 10.12, 11.217], [0.458, 9.596, 8.788], [3.5, 6.407, 6.369], [4.439, 7.941, 16.667], [6.832, 5.11, 6.659], [0.654, 3.058, 7.841], [5.507, 4.121, 6.527], [6.903, 10.304, 9.633], [9.531, 8.526, 11.199], [7.822, 5.546, 9.015], [6.113, 8.684, 7.802], [1.62, 2.412, 10.164], [5.43, 3.663, 9.663], [8.543, 5.996, 10.374], [4.323, 5.068, 5.912], [10.349, 8.072, 12.501], [3.032, 9.313, 10.374], [4.41, 9.366, 14.006], [5.189, 3.599, 8.035], [0.431, 2.097, 9.141], [5.562, 2.706, 5.655], [10.244, 0.755, 16.504], [8.28, 10.356, 7.385], [7.764, 1.021, 11.61], [6.818, 10.139, 8.068], [4.544, 0.043, 5.266], [3.032, 1.882, 10.768], [5.845, 5.849, 11.792], [5.638, 9.766, 11.866], [9.944, 9.662, 10.081], [5.759, 1.071, 5.819], [3.595, 9.379, 7.416], [5.066, 7.155, 12.4], [6.914, 3.062, 10.09], [9.48, 6.137, 7.039], [0.691, 6.417, 15.29], [8.721, 3.647, 7.389], [3.735, 7.748, 5.407], [1.729, 8.903, 9.562], [0.486, 8.895, 5.782], [9.492, 2.26, 9.939], [9.369, 7.321, 10.116], [1.92, 6.02, 6.587], [4.563, 8.34, 8.22], [7.37, 6.235, 11.447], [1.916, 9.595, 5.337], [5.267, 5.107, 10.451], [0.292, 7.362, 5.213], [4.58, 8.719, 12.56], [8.166, 2.377, 10.862], [8.717, 0.44, 5.914], [3.476, 9.358, 5.788], [0.119, 4.393, 5.63], [10.071, 3.192, 6.624], [9.685, 4.431, 12.46], [9.642, 1.796, 5.912], [0.574, 0.648, 8.412], [3.095, 8.826, 11.901], [3.264, 0.389, 10.236], [5.873, 4.854, 13.086], [8.234, 5.179, 7.526], [8.052, 8.964, 11.7], [5.866, 0.78, 7.415], [6.568, 5.957, 22.294], [5.219, 9.746, 18.572], [4.819, 7.071, 22.003], [6.476, 0.874, 17.816], [6.567, 4.584, 23.766], [4.885, 0.749, 14.457], [1.321, 3.294, 23.394], [5.735, 1.903, 13.174], [3.07, 4.585, 23.765], [7.016, 8.431, 20.068], [8.32, 8.544, 23.39], [2.903, 3.115, 17.255], [1.322, 9.799, 21.808], [4.901, 7.16, 18.011], [4.85, 2.475, 19.873], [6.487, 0.967, 20.1], [3.068, 5.957, 22.292], [3.069, 9.834, 23.766], [10.069, 0.711, 22.29], [10.069, 4.587, 23.767], [3.07, 2.144, 23.821], [6.57, 7.394, 23.819], [1.235, 8.047, 19.732], [1.321, 4.548, 21.81], [3.268, 10.391, 18.58], [10.234, 5.894, 20.101], [4.376, 4.022, 16.365], [0.802, 1.281, 13.963], [2.652, 6.176, 20.166], [8.318, 4.549, 21.811], [8.32, 3.293, 23.394], [8.66, 7.891, 15.146], [10.069, 2.145, 23.818], [3.068, 7.393, 23.817], [4.819, 1.822, 22.004], [10.069, 7.396, 23.818], [8.544, 0.995, 18.273], [0.588, 2.796, 18.991], [9.617, 8.403, 19.741], [8.318, 9.798, 21.806], [6.123, 0.774, 15.909], [1.215, 7.407, 17.934], [8.023, 6.39, 17.813], [1.177, 9.991, 18.812], [8.319, 7.073, 22.003], [3.252, 9.047, 16.845], [6.468, 6.081, 20.205], [5.089, 7.954, 19.813], [3.173, 8.733, 19.824], [1.671, 4.791, 17.615], [8.3, 9.96, 19.702], [6.569, 0.708, 22.294], [1.168, 9.132, 15.193], [3.287, 3.622, 19.244], [10.068, 9.837, 23.76], [1.32, 8.544, 23.39], [4.819, 9.795, 21.809], [1.321, 1.825, 22.003], [8.306, 6.778, 19.758], [1.454, 4.686, 19.628], [4.82, 4.546, 21.808], [6.57, 2.144, 23.82], [6.57, 9.835, 23.765], [4.82, 8.541, 23.392], [6.432, 6.01, 15.93], [8.319, 1.824, 22.002], [3.069, 0.708, 22.294], [4.748, 5.243, 14.963], [1.319, 7.074, 22.002], [7.355, 4.379, 16.943], [10.068, 5.959, 22.294], [4.82, 3.292, 23.392], [2.014, 1.212, 17.333], [0.398, 4.82, 16.25], [1.754, 7.701, 16.227], [2.939, 1.942, 12.367], [9.259, 5.5, 13.538], [3.13, 1.545, 15.057], [9.266, 4.241, 16.702], [2.027, 2.942, 13.759], [9.938, 0.599, 20.221], [1.434, 3.361, 15.603], [6.867, 3.564, 15.239], [7.435, 7.752, 16.505], [6.835, 3.262, 13.499], [3.636, 6.854, 15.678], [7.715, 9.206, 17.684], [6.528, 3.029, 18.251], [0.069, 1.11, 18.449], [8.416, 3.278, 12.318], [3.368, 1.09, 20.213], [1.28, 0.456, 15.523], [3.267, 4.346, 13.846], [4.453, 1.634, 18.02], [5.777, 8.49, 15.94], [9.954, 7.154, 14.056]]}, "run_times": ["melt and quench of 2 cells with the learned potential PET-MAD, 64 runs (168 atoms): 1,980 to 5,431 s each on 4 vCPUs (AMD EPYC, Intel Xeon).", "r²SCAN relaxation, 128 runs (168 atoms): 87 to 1,129 s each on 16 vCPUs (AMD EPYC, Intel Xeon).", "HSE06 single point, 4 runs (168 atoms): 411 to 964 s each on 16 vCPUs (AMD EPYC, Intel Xeon)."]}